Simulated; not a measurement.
{"formula": "NbNiAl", "space_group": "Imma", "property": "magnetic ground state among collinear orders", "method": {"name": "r²SCAN", "program": "dft", "known_error": "On metals with no moment on V to Ni or in an f shell in our tests, it told rightly whether a magnet has a net moment or is an antiferromagnet in 4 of 7, gave moments to 7 of 18 that have no magnetic order, and made weak magnets' moments several times too large. Its competing phases and elements may have used one too. Put on one zero, their energies agreed within 0.13 meV per atom in nine of ten, but about one magnetic run in fifty ended in another state."}, "notes": ["The moments are spins alone, and a site's is that within a sphere whose radius is about 0.4 of its atom's shortest bond."], "caution": "Some of these results are doubtful; see the notes after them.", "structure": {"cell": {"a": 4.885, "b": 5.025, "c": 6.84}, "sites": [["Nb", "4e", 0, 0.25, 0.6247], ["Ni", "4c", 0.25, 0.25, 0.25], ["Al", "4a", 0, 0, 0]], "relaxed_in": "r²SCAN", "starting_structure": "a calculated one from the Alexandria database"}, "values": {"magnetic_order": "antiferromagnetic", "kind_of_order_is_decided_in_this_method": true, "net_moment_μB_per_formula_unit": 0.0, "site_moments_μB": {"Nb": [0.34, -0.34]}, "list_of_orders": [{"order": "the ground state's order (spins opposed in all of the Nb–Nb pairs at 2.98 Å)", "energy_meV_per_magnetic_atom": -5.1}, {"order": "parallel spins (0.2 μB on Nb and 0.2 μB on Ni)", "energy_meV_per_magnetic_atom": 0}, {"order": "no moments", "energy_meV_per_magnetic_atom": 8.5}]}, "ground_state": {"method": "r²SCAN", "program": "dft", "energy_above_hull_meV_per_atom": 0}, "notes_on_the_results": {"notes": ["By their coarse meshes of k-points, the list's energies can be several meV off.", "Spins are opposed in all of the Nb–Nb pairs at 2.98 Å and in none at 3.04 Å. The spins form alternating (100) layers, 2.4 Å apart. DFT often gives a metal weak moments that the real one lacks, so this one's may not be real.", "This is the lowest state found from 12 collinear starts. The list's distances and energies, per Nb, are from rougher runs with fewer k-points, on the structure relaxed from parallel spins. With the two compared states relaxed and with the full k-points, this state lies 4.3 meV per Nb below parallel spins."]}}